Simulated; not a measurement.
{"formula": "La4YN5", "space_group": "I4", "property": "Pockels effect", "method": {"name": "r²SCAN perturbation theory for χ⁽²⁾, the Raman tensors, the Born charges and the vibrations at Γ, in a clamped cell at 0 K and at low optical frequency", "program": "The DFT code, with our own scripts for combining those by Veithen, Gonze and Ghosez's formula", "known_error": "The error of these figures isn't known, since our tests against measurement counted no such run."}, "structure": {"cell": {"a": 8.135, "c": 5.432}, "sites": [["La", "8c", 0.1026, 0.2982, 0], ["Y", "2a", 0, 0, 0.4945], ["N", "2a", 0, 0, 0.0728], ["N", "8c", 0.0954, 0.2893, 0.5419]], "relaxed_in": "r²SCAN", "starting_structure": "a calculated one from the Alexandria database"}, "values": {"largest_r_pm_per_V": null, "largest_n3r_pm_per_V": null, "largest_n3r_over_the_permittivity_along_the_field_pm_per_V": null}, "ground_state": {"method": "r²SCAN", "program": "dft", "energy_above_hull_meV_per_atom": 31, "magnetic_order": "none"}, "notes_on_the_results": {"notes": ["This run failed a check, so its figures are only in these notes, as calculated, and aren't given as values. In r²SCAN the least direct gap is only 0.55 eV, under our limit of 0.7 eV, below which a response of third order depends strongly on the gap, and may not be converged. A polar vibration, at 24 cm⁻¹, is too near zero to tell whether the crystal would distort, since for such a vibration a real frequency under 45 cm⁻¹ can't be told from an imaginary one. That vibration's kinetic energy is 83% N and 16% La. The polar vibrations' springs are so weak, above all that of the one at 24 cm⁻¹, that an error of 0.06 eV/Å² in the force constants could change the result by more than a quarter.", "The electrons' response keeps r²SCAN's own gap, which is about 0.7 eV on its k-mesh, though a mesh can miss the band edges. The cell is clamped, as above its acoustic resonances, so the part that a piezoelectric strain adds is left out.", "r in pm/V, with its electrons' and its ions' parts in brackets, and x, y and z along a, b and c: r₅₁ = −495 (−1.51, −494), r₁₃ = −7.61 (−1.15, −6.46), r₃₃ = −1.88 (+0.73, −2.62), r₄₁ = +1.87 (0.00, +1.87), and symmetry gives the rest.", "The largest coefficient for any polarisation of the light and direction of the field is 495 pm/V, for light polarised at θ = 45° from z, at any φ, and a field at θ = 89° and at the light's φ. The clamped permittivity along that field is 3455.", "Of that coefficient, taken as positive, the electrons give +1.51 pm/V and the ions +494. The ions' largest part comes from the vibration at 24 cm⁻¹ (+492 pm/V, with its kinetic energy 83% on N and 16% on La). With the force constants stiffer by an assumed error of 0.06 eV/Å², the largest r would be about 185 pm/V. With them as much softer, it could change far more.", "The electrons' refractive index n at low frequency is 3.168 for light polarised across c and 2.764 along it. A field E changes the refractive index n by −n³rE/2.", "The product n³r reaches 12917 pm/V, for about the same light and field as r.", "The ratio of n³r to the clamped permittivity along the field reaches 23.3 pm/V, for light polarised at θ = 54° from z, at any φ, and a field at θ = 5° and at the light's φ. There n is 3.006, the clamped permittivity is 50.8, and r is 43.6 pm/V, of which the electrons give +0.60 pm/V and the ions +43.0. The ions' largest part comes from the vibration at 24 cm⁻¹ (+37.8 pm/V, with its kinetic energy 83% on N and 16% on La). With the force constants stiffer by an assumed error of 0.06 eV/Å², the r in the largest n³r over the permittivity would be about 19.7 pm/V. With them as much softer, it could change far more.", "The remaining notes are on the crystal's structure and ground state.", "At its size, the gap in r²SCAN is typically 20 to 40% too narrow, by our tests, and can be under half the real one."]}, "run_times": {"this_property": ["r²SCAN DFPT Raman tensors and χ⁽²⁾ with their ground state (10 atoms, 5×5×5 k-mesh, 8×8×8 k-mesh for the density and further k-points of its own for the field's response): 3.6 min on 16 vCPUs (AMD EPYC).", "r²SCAN DFPT Γ-point phonons, permittivity and Born charges with their ground state (10 atoms, 256 k-points, further k-points of its own for the field's response): 2.0 min on 16 vCPUs (Intel Xeon).", "r²SCAN DFPT Γ-point phonons with their ground state (10 atoms, 864 k-points): 2.1 min on 16 vCPUs (Intel Xeon).", "Together these used 2.1 vCPU-hours."]}}